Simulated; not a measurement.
{"film": "amorphous In–Zn oxide (In:Zn = 1:5)", "defect": "a doubly ionised oxygen vacancy", "series": "Oxygen vacancies in whole cells of amorphous In–Ga–Zn oxides, from film to film", "method": "Plane-wave PAW DFT in our DFT code, at the one k-point (¼, ¼, ¼) and at the film's own fixed lattice. r²SCAN found the structures, with the middle of a smooth cutoff at 330 eV in the searches and then at 540 eV. HSE06, DD-PBE0 and HISS are single points at those structures, at 510 eV. DD-PBE0 has 1/ε∞ = 0.253 of exact exchange, by the film's calculated ε∞, and HISS is a double range-separated hybrid. An even number of electrons was relaxed without spin, and then tested for a lower magnetic state in r²SCAN, but not in the hybrids. \"HSE06, relaxed\" has each structure converged again in HSE06. The search alone was at the k-point (½, ½, ½). A site is named by the metals about its O in the perfect film. A vacancy's site is the O's place that is left over when all O are matched to those by the least movement. The vacancy was relaxed at every O, and again with each near O halfway into it. Further starts came from a learned potential, which relaxed nine hard shakes at every O, and annealed the 16 lowest sites for 16 ps at up to 900 K. The neutral vacancy was relaxed at every O and about the lowest ionised forms, with metals drawn together, but had no anneal of its own, which may raise the level. A neutral form counts only if it keeps its electrons, though one that gives them to the conduction band may lie lower. A minimum or a hop wasn't kept if its atoms that move over 0.5 Å (16 or more, for a neutral form) form a chain across the cell, and so join their own images. A glass can relax for good when it's disturbed. So at low or limiting minima the defect was undone and the film relaxed, and any gain of over 0.05 eV was added back there, and at each minimum that is nearer to that film than to the first. That test can miss a gain, so a low site may still owe some of its depth to one. It can also find a gain that a form hadn't taken, which puts that form too high. A vacancy's O was put back in its own place and in other holes, 24 of them for the lowest sites. Hops between those minima were then tried in rounds, the likeliest to carry the flow first, by nudged elastic bands, and each saddle was converged and relaxed down both sides. It gets the lesser of their gains, and lies no lower than either. A converged elastic band also joins its own ends, at its top, and a low one that failed to was run longer, with twice the images. A band can step over a narrow saddle or a gain, or pass through a minimum or a hop that spans the cell, and so may join its ends too low. A minimum's chain across the cell was counted from the first film. But once the search had ended, up to two refused minima of charge +2 were tested further, if they lay over 0.05 eV under the lowest and had no chain as counted from a film that had relaxed for good. Each was kept if it stayed that low after more tests for a gain, and also after allowing for its change against plain vacancies in a cell four times as large. A gain that those tests found was also added back at any kept minimum that is nearer to its film than to every earlier one. The long-range barrier is the top of the lowest way that was found from a site to its own periodic image, over the cell's lowest site, without the zero-point energy. The diffusivity D is that of one defect in equilibrium on the whole periodic network, as the mean of three axes. The search aims at the lowest way in any direction, so D is often that of one channel, which repeats from cell to cell. Rates are from harmonic transition-state theory with quantum modes and no thermal expansion, times Skodje and Truhlar's tunnelling factor for a parabolic barrier. A prefactor is one saddle's rate divided by exp(−barrier/kT), so it includes the zero-point energy, which the barrier leaves out. Every method's rate has r²SCAN's prefactor, in which any other mode within 15 cm⁻¹ of zero counts as 15. The modes are the whole cell's, at the search's settings. A site's share of the time includes its vibrations' free energy, and a rate from the lowest site counts only for that site's share. Only the sites and saddles that matter most were converged at 540 eV, and have their own hybrids and modes. The rest keep the search's energies, moved as those moved on average, though a hybrid can reorder them by a few tenths of an eV. A linear fit of ours, of the hybrids' energies to interatomic distances, then picked any further minima of charge +2 that a hybrid might put under the lowest, and up to three of those were converged too. One was passed over if it lay in another relaxed film, or if its own or a neighbour's undoing showed a gain in r²SCAN, or by that fit one of over half its depth in a hybrid. No value is the fit's. It also picked saddles to converge, where their assumed heights made a hybrid's way across seem too low or too high. A step's free energy is never taken as lower than that of either end. Where unconverged minima more than halved D in that way, the weightiest were converged too. A missed hop would make D too low, and a missed deeper site too high. A real film also has rarer and deeper sites than one cell, and other defects that trap, so fewer defects should move more slowly there. A formation energy has the Fermi level at the same method's conduction edge, with the atoms at rest, counts O from ½O₂ and H from ½H₂, and has Kumagai and Oba's correction for a charge's images, as the mean over the cell's converged structures at that charge. The level is the Fermi level at which the lowest forms that were found at the two charges tie, wherever they lie in the cell. It's counted from that edge, so one in the gap is negative. D is the vacancy's, as the net flow of O that it carries, and not a tracer's. D at the edge is for the Fermi level at the conduction edge, if the ionised vacancy freely becomes the cell's lowest neutral one, which is assumed not to move. That one's hops would raise it, and a lower neutral form would lower it. It leaves out the charge +1, and the change in vibrations between those two. In, Ga and Zn count as bonded to O within 2.65, 2.35 and 2.5 Å, and to H within 2.45, 2.2 and 2.25. A bond to O is broken or made if it passes that by 0.15 Å on both sides. Each quantity is over those cells that have it. Without the gains that were added back, r²SCAN's mean barrier in the search would be 1.32 eV and not 1.24.", "film's_making": "The film is modelled by 6 cubic, periodic and stoichiometric cells of 150 atoms, with no surface and no hydrogen of their own. A learned potential cooled each from a melt, at 30 K/ps from 1,900 to 700 K, at no pressure. Most compositions were cooled more slowly, but those like this one then tend to crystallise. 2 more of this film's cells were dropped for beginning to crystallise. r²SCAN relaxed the cells to zero pressure, though a cube keeps a shear stress of about 1 GPa, and aged them: it put a vacancy (neutral, and +2) or a proton at each O, or a hydride beside each metal atom, relaxed, undid that and relaxed again, and kept any form that was over 0.04 eV lower with no O–O or metal–metal bond. A wider search can still find lower ones. A sputtered or ALD film isn't made so, and its structure may differ.", "known_errors": {"sites": "In six cells of different compositions, r²SCAN's search for the ionised vacancy went on with more starts at every O, about 65% more hops and a longer anneal at 1,000 K, which lowered the lowest site in two, by 0.05 and 0.15 eV (2 and 10% of the long-range barrier). None of those cells was of lowered density. A minimum that is nearer to several relaxed films than to the first takes the greatest of their gains, which may be too much. At the search's own sites every method takes r²SCAN's gain, which the lowest has in about a third of the cells. Some of a site's depth in a hybrid may be a gain of the film's that r²SCAN lacks. The remaining tests were of defects at single sites in such films. Forms in five compositions were relaxed again in cells eight times as large, in r²SCAN at the lower cutoff and with no new search. Some bare vacancies then gave their electrons to the band, and fell by 0.4 to 1.5 eV (30% of r²SCAN's gap or more), so the small cell can hold forms that a film wouldn't. They were all three neutral ones whose filled level lay within 0.3 eV of the conduction edge, three of 13 from there to 0.7, and seven of nine at +1 within 0.6, but none of 13 deeper forms. With electrons kept at the defect, 39 levels moved by 0.05 eV (root mean square; 4% of that gap), and 81 formation energies by 0.06, but 20 others, in which more than five atoms move over 0.5 Å, by 0.18 (15%). At the same structures, 16 r²SCAN levels differed in VASP by 0.04 eV, and 40 formation energies by 0.07 (root mean squares; 3 and 5% of the gap). From each method's conduction edge, 29 levels lay on average 0.57 eV higher in r²SCAN than in the RPA with G₀W₀'s edge, and 0.40 higher in HSE06 (19 and 14% of G₀W₀'s gap). DD-PBE0's and HISS's differed from the RPA's by 2 and 5% of it (root mean squares), though their gaps are 17% wider.", "diffusion": "An ionised vacancy's change fills much of so small a cell, so one cell's figures are rough. In six cells of different compositions, r²SCAN's search went on with more starts at every O, about 65% more hops and a longer anneal at 1,000 K. That found a lower way across in three, by 0.10 to 0.32 eV, and moved the barrier by 0.13 eV (root mean square; 9%) and D at 300 °C by 0.9 of a decade. In 12 cells the lowest site and the two weightiest saddles were converged again in a cell eight times as large, in r²SCAN at the lower cutoff and with no new search. The heights of 19 saddles moved by 0.27 eV (root mean square; 19% of the mean barrier), and by up to 0.8, while 5 didn't converge. None of those cells was of lowered density. A minimum that is nearer to several relaxed films than to the first takes the greatest of their gains, which may be too much. At the search's own sites every method takes r²SCAN's gain, which the lowest has in about a third of the cells. Some of a site's depth in a hybrid may be a gain of the film's that r²SCAN lacks. The remaining tests were of single hops in such films. At the full cutoff and with opposite finite differences, 12 hops' r²SCAN prefactors moved by 0.08 of a decade (root mean square; 20%), but the harmonic approximation itself wasn't tested. At the same structures, 31 r²SCAN barriers differed in VASP by 0.05 eV (root mean square; 6%). Against the RPA at the same structures, 36 barriers of defects with H were on average 12% lower in r²SCAN, and 7 to 8% in HSE06 and DD-PBE0, while HISS's scattered by 12%. For 24 of bare vacancies, the root mean square difference was 5% in HSE06 and DD-PBE0, 10% in r²SCAN and 14% in HISS."}, "lab_check": {"sites": "We found no measured thermodynamic level or formation energy of this defect in an amorphous film, so those and their trends with composition are unchecked. In crystalline ZnO, each method makes the vacancy deep, with no stable +1 charge, as is observed. Its filled level's depth there was 32% (1.0 eV) less than its absorption peak's energy in HSE06, which misses our bar of 0.8 eV, and 9 to 11% less in DD-PBE0 and HISS. With no bar set, 53 neutral vacancies' filled levels in amorphous InGaZnO₄ were compared with the mean optical depths of states in two sorts of transistor, which were put down to vacancies only by comparison with DFT. On average HSE06's were 17 and 31% too shallow, DD-PBE0's 36 and 13% too deep, and HISS's within 15%. HSE06's gap of amorphous InGaZnO₄ is 21% under measured ones, and DD-PBE0's and HISS's are 8 to 9% over.", "diffusion": "We found no measured barrier or rate that is known to be this defect's, so these values are unchecked. Models of films' anneals and transistors' drift that were built on like calculations have missed their tests against measurements."}, "density_g/cm³": 5.92, "cells": 6, "the level (+2/0) between a cell's lowest forms, from the conduction edge, in eV": {"cells": 6, "mean": {"r²SCAN": 0.55, "HSE06": 0.33, "DD-PBE0": 0.02, "HISS": 0.05, "HSE06, relaxed": 0.31}, "standard_deviation": {"r²SCAN": 0.19, "HSE06": 0.21, "DD-PBE0": 0.21, "HISS": 0.21, "HSE06, relaxed": 0.2}, "least": {"r²SCAN": 0.3, "HSE06": 0.06, "DD-PBE0": -0.25, "HISS": -0.23, "HSE06, relaxed": 0.05}, "most": {"r²SCAN": 0.8, "HSE06": 0.6, "DD-PBE0": 0.29, "HISS": 0.32, "HSE06, relaxed": 0.58}, "note": "In 1 of those cells it rests on a trap that is shallow in r²SCAN, and half or more of such forms ionised in a larger cell."}, "a cell's lowest formation energy at charge +2, with the Fermi level at the conduction edge, in eV": {"cells": 6, "mean": {"r²SCAN": 1.62, "HSE06": 1.81, "DD-PBE0": 2.45, "HISS": 2.72, "HSE06, relaxed": 1.85}, "standard_deviation": {"r²SCAN": 0.23, "HSE06": 0.24, "DD-PBE0": 0.25, "HISS": 0.27, "HSE06, relaxed": 0.24}, "least": {"HSE06": 1.4, "DD-PBE0": 2.04, "HISS": 2.33, "HSE06, relaxed": 1.43}, "most": {"r²SCAN": 1.89, "HSE06": 2.13, "DD-PBE0": 2.77, "HISS": 3.12, "HSE06, relaxed": 2.16}}, "a cell's lowest formation energy at charge 0, with the Fermi level at the conduction edge, in eV": {"cells": 6, "mean": {"r²SCAN": 2.73, "HSE06": 2.48, "DD-PBE0": 2.49, "HISS": 2.83, "HSE06, relaxed": 2.47}, "standard_deviation": {"r²SCAN": 0.21, "HSE06": 0.23, "DD-PBE0": 0.23, "HISS": 0.23, "HSE06, relaxed": 0.23}, "least": {"r²SCAN": 2.46, "HSE06": 2.16, "DD-PBE0": 2.18, "HISS": 2.49, "HSE06, relaxed": 2.16}, "most": {"r²SCAN": 2.99, "HSE06": 2.74, "DD-PBE0": 2.77, "HISS": 3.07, "HSE06, relaxed": 2.75}}, "the long-range barrier at charge +2, in eV": {"cells": 6, "mean": {"r²SCAN": 1.24, "HSE06": 1.34, "DD-PBE0": 1.34, "HISS": 1.5, "HSE06, relaxed": 1.34}, "standard_deviation": {"r²SCAN": 0.25, "HSE06": 0.25, "DD-PBE0": 0.25, "HISS": 0.25, "HSE06, relaxed": 0.26}, "least": {"r²SCAN": 1.0, "HSE06": 1.15, "DD-PBE0": 1.16, "HSE06, relaxed": 1.14}, "most": {"r²SCAN": 1.69, "HSE06": 1.79, "DD-PBE0": 1.8, "HISS": 1.9, "HSE06, relaxed": 1.79}}, "D's activation energy from 100 to 400 °C, in eV": {"cells": 6, "mean": {"r²SCAN": 1.2, "HSE06": 1.28, "DD-PBE0": 1.28, "HISS": 1.48, "HSE06, relaxed": 1.28}, "standard_deviation": {"r²SCAN": 0.26, "HSE06": 0.26, "DD-PBE0": 0.26, "HISS": 0.24, "HSE06, relaxed": 0.26}, "least": {"r²SCAN": 1.0, "HSE06": 1.02, "DD-PBE0": 1.03, "HSE06, relaxed": 1.06}, "most": {"r²SCAN": 1.69, "HSE06": 1.77, "DD-PBE0": 1.78, "HISS": 1.91, "HSE06, relaxed": 1.77}}, "the formation energy at charge +2 at the top of the lowest way of hops across a cell, with the Fermi level at the conduction edge, in eV": {"cells": 6, "mean": {"r²SCAN": 2.86, "HSE06": 3.15, "DD-PBE0": 3.8, "HISS": 4.23, "HSE06, relaxed": 3.18}, "standard_deviation": {"r²SCAN": 0.2, "HSE06": 0.25, "DD-PBE0": 0.25, "HISS": 0.32, "HSE06, relaxed": 0.24}, "least": {"r²SCAN": 2.67, "HSE06": 2.88, "DD-PBE0": 3.52, "HISS": 3.83, "HSE06, relaxed": 2.94}, "most": {"r²SCAN": 3.22, "HSE06": 3.59, "DD-PBE0": 4.24, "HISS": 4.78, "HSE06, relaxed": 3.63}}, "log10 of D, in cm²/s, at 100 °C": {"cells": 6, "mean": {"r²SCAN": -17.2, "HSE06": -18.3, "DD-PBE0": -18.3, "HISS": -20.7, "HSE06, relaxed": -18.3}, "standard_deviation": {"r²SCAN": 3.1, "HSE06": 3.1, "DD-PBE0": 3.1, "HISS": 3.1, "HSE06, relaxed": 3.0}}, "log10 of D, in cm²/s, at 200 °C": {"cells": 6, "mean": {"r²SCAN": -13.8, "HSE06": -14.6, "DD-PBE0": -14.6, "HISS": -16.5, "HSE06, relaxed": -14.6}, "standard_deviation": {"r²SCAN": 2.4, "HSE06": 2.3, "DD-PBE0": 2.4, "HISS": 2.4, "HSE06, relaxed": 2.3}}, "log10 of D, in cm²/s, at 300 °C": {"cells": 6, "mean": {"r²SCAN": -11.6, "HSE06": -12.2, "DD-PBE0": -12.2, "HISS": -13.7, "HSE06, relaxed": -12.2}, "standard_deviation": {"r²SCAN": 1.9, "HSE06": 1.9, "DD-PBE0": 1.9, "HISS": 2.0, "HSE06, relaxed": 1.8}}, "log10 of D, in cm²/s, at 400 °C": {"cells": 6, "mean": {"r²SCAN": -10.0, "HSE06": -10.6, "DD-PBE0": -10.6, "HISS": -11.8, "HSE06, relaxed": -10.6}, "standard_deviation": {"r²SCAN": 1.6, "HSE06": 1.5, "DD-PBE0": 1.6, "HISS": 1.6, "HSE06, relaxed": 1.5}}, "log10 of D at the edge, in cm²/s, at 100 °C": {"cells": 6, "mean": {"r²SCAN": -17.2, "HSE06": -18.3, "DD-PBE0": -20.2, "HISS": -22.0, "HSE06, relaxed": -18.3}, "standard_deviation": {"r²SCAN": 3.1, "HSE06": 3.1, "DD-PBE0": 3.7, "HISS": 3.7, "HSE06, relaxed": 3.0}}, "log10 of D at the edge, in cm²/s, at 200 °C": {"cells": 6, "mean": {"r²SCAN": -13.8, "HSE06": -14.6, "DD-PBE0": -16.1, "HISS": -17.5, "HSE06, relaxed": -14.6}, "standard_deviation": {"r²SCAN": 2.4, "HSE06": 2.3, "DD-PBE0": 2.8, "HISS": 2.9, "HSE06, relaxed": 2.3}}, "log10 of D at the edge, in cm²/s, at 300 °C": {"cells": 6, "mean": {"r²SCAN": -11.6, "HSE06": -12.2, "HSE06, relaxed": -12.2}, "standard_deviation": {"r²SCAN": 1.9, "HSE06": 1.9, "DD-PBE0": 2.2, "HISS": 2.3, "HSE06, relaxed": 1.8}}, "log10 of D at the edge, in cm²/s, at 400 °C": {"cells": 6, "mean": {"r²SCAN": -10.0, "HSE06": -10.6, "DD-PBE0": -11.6, "HISS": -12.4, "HSE06, relaxed": -10.6}, "standard_deviation": {"r²SCAN": 1.6, "HSE06": 1.5, "DD-PBE0": 1.8, "HISS": 1.9, "HSE06, relaxed": 1.5}}, "r²SCAN's_energy_at_charge_+2_after_a_plain_relaxation,_over_its_cell's_mean,_by_the_metals_about_the_O_eV": {"In2Zn": "-0.42, with a standard deviation of 0.63 over 9 sites", "InZn2": "-0.10, with a standard deviation of 0.49 over 16 sites", "Zn4": "-0.04, with a standard deviation of 0.61 over 176 sites", "In3Zn": "0.04, with a standard deviation of 0.51 over 9 sites", "In2Zn2": "0.06, with a standard deviation of 0.54 over 63 sites", "InZn3": "0.09, with a standard deviation of 0.58 over 167 sites"}}